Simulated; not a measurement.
{"formula": "YPd3Cu8", "space_group": "P3m1", "property": "Bader charges", "method": {"name": "r²SCAN, with Bader's analysis of the density", "program": "our DFT code", "known_error": "In our tests on over 100 crystals, our DFT code's and VASP's mean charges of an element differed by 0.01 e in the median, and by about 0.3 e at most, in perchlorates, where our DFT code's match a calculation with all the electrons."}, "notes": ["Sites are numbered by element in the order of the structure's list, and are given only where an element's atoms differ by 0.05 e or more.", "A Bader charge is not an oxidation state: in a salt it's usually smaller, and in an alloy it also counts how the atoms share the space.", "Our own script averages the atoms' charges, and gives any maximum of the density on a bond between two like atoms of a non-metal or metalloid to those atoms.", "Electrons between the atoms, as in an electride, count as an atom's unless the density has a maximum there."], "values": {"mean_charges_e": {"Y": 1.71, "Pd": -0.36, "Cu": -0.08}, "charges_of_unlike_sites_e": {"Pd1": -0.35, "Pd2": -0.2, "Pd3": -0.54, "Cu1": 0.08, "Cu2": -0.23, "Cu3": -0.14, "Cu4": -0.02}, "mean_basin_volumes_Å3": {"Y": 13.3, "Pd": 17.4, "Cu": 12.1}}, "structure": {"cell": {"a": 4.867, "c": 7.905}, "sites": [["Y", "1a", 0, 0, 0], ["Pd", "1a", 0, 0, 0.3755], ["Pd", "1b", "1/3", "2/3", 0.4989], ["Pd", "1b", "1/3", "2/3", 0.862], ["Cu", "1c", "2/3", "1/3", 0.4318], ["Cu", "1c", "2/3", "1/3", 0.9318], ["Cu", "3d", 0.4965, 0.5035, 0.1936], ["Cu", "3d", 0.8353, 0.1647, 0.6744]], "relaxed_in": "r²SCAN", "starting_structure": "a calculated one from the Alexandria database"}, "ground_state": {"method": "r²SCAN", "program": "our DFT code", "energy_above_hull_meV_per_atom": 93, "magnetic_order": "none"}, "run_times": {"this_property": ["Our DFT code, r²SCAN single point with Bader charges (12 atoms, 700 k-points): 2.2 min on 4 vCPUs (Intel Xeon)."]}}